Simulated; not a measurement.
{"formula": "CaPdAs", "space_group": "Pnma", "property": "refractive index and optical absorption", "method": {"name": "r²SCAN by independent particles, moved to HSE06's gap, without excitons, local fields, phonons or spin–orbit coupling", "program": "dft", "known_error": "In our tests on 54 crystals with direct gaps over 1.2 eV, it missed the refractive index measured below the gap by 3% on average, while Abbe numbers were about a quarter too high, and absorption near the edge was often only half the measured."}, "notes": ["The onsets share the error of HSE06's gap. In our tests on nine compounds of Pd, Pt or Ir without moments, none an oxide, fluoride or chloride, HSE06 missed the measured gap by 0.3 eV on average, either way.", "Coordinates of k are in the reciprocal axes of the conventional cell."], "caution": "The crystal's structure or ground state is in some doubt; see the notes after the results.", "structure": {"cell": {"a": 7.166, "b": 8.644, "c": 16.674}, "sites": [["Ca", "8d", 0.234, 0.0082, 0.1882], ["Ca", "8d", 0.2487, 0.0205, 0.4385], ["Pd", "4c", 0.3917, 0.25, 0.3079], ["Pd", "4c", 0.3948, 0.25, 0.8328], ["Pd", "4c", 0.4055, 0.25, 0.039], ["Pd", "4c", 0.4836, 0.25, 0.5704], ["As", "4c", 0.0502, 0.25, 0.3223], ["As", "4c", 0.0714, 0.25, 0.7905], ["As", "4c", 0.0763, 0.25, 0.0706], ["As", "4c", 0.1409, 0.25, 0.5664]], "relaxed_in": "r²SCAN", "starting_structure": "a calculated one from the Materials Project"}, "values": {"refractive_index_at_long_wavelengths": 5.1, "electronic_permittivity": 26.0, "refractive_index_at_589_nm": 4.15, "refractive_index_at_589_nm_by_polarisation": {"along a": 4.59, "along b": 3.71, "along c": 4.15}, "birefringence_at_long_wavelengths": 2.893, "birefringence_at_589_nm": 0.883, "abbe_number": null, "onset_of_direct_absorption_at_1_per_μm_eV": 0.69, "onset_above_band_gap_eV": 0.23, "onset_of_direct_absorption_at_10_per_μm_eV": 0.77, "direct_absorption_at_589_nm_per_μm": 65, "efficiency_of_an_ideal_solar_cell_0.5_μm_thick_by_direct_absorption_percent": 11.2}, "ground_state": {"method": "r²SCAN", "program": "dft", "energy_above_hull_meV_per_atom": 0, "magnetic_order": "none"}, "notes_on_the_results": {"notes": ["Every transition is moved up by 0.29 eV, which makes the least direct gap 0.68 eV, as in HSE06. The band gap in HSE06 is 0.46 eV, and without phonons nothing is absorbed between the two.", "The transition across r²SCAN's least direct gap, at a point near k = (0.33, 0, 0.3), is weak: its Kane energy 2|p|²/m is 0.24 eV, as a mean over polarisations (0.27 along a, 0.00 along b and 0.45 along c). The first transition at that point whose mean Kane energy is 1 eV or more lies 0.10 eV higher. But absorption is strong just above that gap, so the transition across the least direct gap doesn't describe the edge.", "Some polarisation reaches 1 per μm at 0.68 eV, and at 0.98 eV all of them do, a spread of 0.30 eV. By axis, it is first reached at 0.69 eV along a, 0.98 eV along b and 0.68 eV along c.", "Up to 8 eV, the mean ε₂, smoothed by 0.1 eV, has peaks of 33 at 1.2 eV, 25 at 2.2 eV and 7.9 at 4.3 eV.", "Light of 589 nm lies above the direct gap, so the index there is the real part of a complex one, which we haven't tested and which can change fast with the wavelength. The mean index doesn't rise from 656 nm to 486, where it is 4.07 and 2.31, so it has no Abbe number.", "Sunlight (AM1.5G) offers 66.8 mA/cm² above the band gap of 0.46 eV, of which a film 500 nm thick on a mirror, with no reflection at its front, absorbs 60.8 by direct transitions. With only the radiative loss of a perfect absorber with that gap, a film's efficiency would be 11.2%.", "The remaining notes are on the crystal's structure and ground state.", "In r²SCAN, a gap as narrow as this crystal's is often half the real one, or less."]}, "run_times": {"this_property": ["HSE06 single point with band energies, 3 runs (48 atoms, 6 k-points): from 2.1 min (bands at 15 k-points) to 3.0 min (bands at 9 k-points) on 32 vCPUs (AMD EPYC), summing to 7.2 min.", "r²SCAN single point with independent-particle optics (48 atoms, 40 k-points, 698 bands, k·p interpolation between the k-points): 4.8 min on 16 vCPUs (AMD EPYC).", "r²SCAN single point with independent-particle optics (48 atoms, 40 k-points, 1 k-point for the optics, 218 empty bands): 2.2 min on 16 vCPUs (AMD EPYC).", "Together these used 5.7 vCPU-hours."]}}